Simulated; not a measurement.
{"formula": "RbZnPuTe3", "space_group": "Cmcm", "property": "relaxed structure and formation energy", "method": {"name": "r²SCAN+rVV10", "program": "dft", "known_error": "On compounds of Pa to Cm in our tests, with or without rVV10, it missed over 50 measured formation enthalpies by 0.07 to 0.08 eV per atom and 147 volumes by 2.2% on average."}, "notes": ["A learned potential took the relaxation's first steps, and DFT finished it. No distortion of lower symmetry was looked for, except any that an order of spins or orbitals brings, so the crystal may be unstable against one.", "The values with spin–orbit coupling rest on a further run, with no atom moved and the spins started along c. All the others leave it out. With Pa to Cm we haven't tested the coupling's effect on the formation energy against measurement, and it can differ much between functionals and between programs.", "The hull is built from a list of measured and predicted phases of these elements, in the same method. Most of those were relaxed by a learned potential and then loosely by DFT, which in a few left the potential's cell as it was.", "In our tests the cohesive energies of Th to Cm missed by up to 1 eV per atom.", "The density takes Pu's mass number as 244.", "A label such as Te1 counts that element's sites, in the structure's order.", "The formation energy is relative to bcc Rb, hcp Zn, distorted δ-Pu (not its usual form, antiferromagnetic in r²SCAN+rVV10, unlike the real metal) and trigonal Te.", "Our list of phases has no other structure of this formula, so none was compared.", "A partly filled 5f shell has several states in r²SCAN, and a calculation can end in one that is up to 0.1 eV per atom above the lowest, with another gap and another ranking of the magnetic orders.", "The moments on plutonium are the spins alone, without the orbital moment, which opposes the spin and is usually as large or larger. The real moments on plutonium, and their order, may be quite different, or they may vanish. With five 5f electrons plutonium's real moment is about 1 μB at most, and with six it is zero, so a larger spin here doesn't mean a larger real moment.", "Plutonium has no stable isotope, so this crystal is radioactive.", "r²SCAN+rVV10 can choose the wrong magnetic order, or give one to a crystal that really has none."], "caution": "Some of these results are doubtful; see the notes after them.", "values": {"formation_energy_eV_per_atom": -1.154, "energy_above_hull_meV_per_atom": 0, "cohesive_energy_eV_per_atom": 3.44, "band_gap_eV": 0.44, "gap_is_direct": false, "least_direct_gap_eV": 0.74, "density_g_per_cm3": 6.18, "volume_Å3_per_atom": 34.82, "magnetic_order": "ferromagnetic", "kind_of_order_is_decided_in_this_method": false, "net_moment_μB_per_formula_unit": 5.0, "formation_energy_with_spin_orbit_eV_per_atom": -1.132, "band_gap_with_spin_orbit_eV": 0.4, "dimensions_of_bonding": 3, "is_polar": false, "nearest_neighbours_Å": {"Zn–Te": 2.63, "Pu–Te": 3.13, "Rb–Te": 3.65}, "neighbours": {"Rb": "8 Te (2 at 3.65, 4 at 3.69 and 2 at 4.15 Å) and 2 Zn at 4.06 Å", "Zn": "4 Te (2 at 2.63 and 2 at 2.77 Å) [ZnTe₄ tetrahedron, angles 107 to 114°]", "Pu": "6 Te at 3.13 Å [PuTe₆ octahedron]", "Te1": "2 Zn at 2.77 Å (107° apart), 2 Pu at 3.13 Å and 2 Rb at 3.65 Å", "Te2": "1 Zn at 2.63 Å, 2 Pu at 3.13 Å and 3 Rb (2 at 3.69 and 1 at 4.15 Å)"}, "shortest_distances_of_other_pairs_Å": {"Zn–Pu": 3.76}, "lowest_mixture_of_other_formulas": [{"formula": "RbPuTe2", "space_group": "R-3m", "share_of_atoms": 0.667, "formation_energy_eV_per_atom": -1.453, "structure_is_by_analogy": true}, {"formula": "ZnTe", "space_group": "F-43m", "share_of_atoms": 0.333, "formation_energy_eV_per_atom": -0.534, "structure_is_from": "the Materials Project"}], "energy_above_that_mixture_meV_per_atom": -7}, "structure": {"cell": {"a": 4.44, "b": 15.887, "c": 11.847}, "sites": [["Rb", "4c", 0, 0.2541, 0.25], ["Zn", "4c", 0, 0.54, 0.25], ["Pu", "4a", 0, 0, 0], ["Te", "4c", 0, 0.9361, 0.25], ["Te", "8f", 0, 0.3692, 0.564]], "relaxed_in": "r²SCAN+rVV10", "before_relaxation": {"source": "a calculated one from the Alexandria database", "space_group": "Cmcm", "cell": {"a": 4.478, "b": 16.502, "c": 11.832}, "sites": [["Rb", "4c", 0, 0.2506, 0.25], ["Zn", "4c", 0, 0.534, 0.25], ["Pu", "4a", 0, 0, 0], ["Te", "4c", 0, 0.9348, 0.25], ["Te", "8f", 0, 0.3756, 0.5634]]}}, "notes_on_the_results": {"notes": ["Another state ties with parallel spins, which are shown by convention.", "Through its 4 Te, Zn shares edges with 4 Pu, and corners with 2 Zn (Zn–Te–Zn 107°). Through its 6 Te, Pu shares edges with 4 Zn and 2 Pu, and corners with 2 Pu (Pu–Te–Pu 142°). That count leaves out Rb.", "The magnetic order is undecided, since the lowest states are too close to rank with confidence.", "The gap depends on the order: in r²SCAN+rVV10 and on the same k-points, another state, with opposed spins and no net moment, has a gap that is 0.07 eV wider.", "The band gap is indirect, from Γ to the zone-boundary point k = (0.5, 0.5, 0). Both edges of the gap belong to the majority spin. The least direct gap within one spin lies at the zone-boundary point k = (0.5, 0.5, 0). Here k is in the reciprocal axes of the conventional cell.", "Spin–orbit coupling changes the gap by at most a third, and on average narrows the direct gaps by under a third of the least one, so the bands are taken not to be inverted by it.", "In r²SCAN+rVV10, a gap as narrow as this crystal's is often half the real one, or less."]}, "run_times": {"relaxation_and_ground_state": ["The learned potential PET-OMat, first guess at the structure, which DFT may not use (12 atoms): 12 s on 4 vCPUs (AMD EPYC).", "r²SCAN+rVV10 single point (12 atoms, 24 k-points, spin-polarised): 3.1 min on 4 vCPUs (Intel Xeon).", "r²SCAN+rVV10 single point, 14 runs (spin-polarised): from 28 s (12 atoms, 80 k-points, light settings) to 2.0 min (24 atoms, 60 k-points) on 16 vCPUs, summing to 16 min.", "r²SCAN+rVV10 relaxation (12 atoms, 81 k-points, spin-polarised, 11 steps): 4.9 min on 16 vCPUs (AMD EPYC).", "r²SCAN+rVV10 single point with band energies, 3 runs (12 atoms, spin-polarised): from 33 s (48 k-points, bands at 15 k-points) to 2.1 min (120 k-points, bands at 83 k-points) on 16 vCPUs, summing to 4.0 min.", "r²SCAN+rVV10+SOC single point with band energies, 2 runs (12 atoms, 48 k-points): 4.1 min (bands at 15 k-points) and 9.6 min (with a search for the band edges over many further k-points) on 16 vCPUs (AMD EPYC).", "Together these used 10 vCPU-hours."]}}